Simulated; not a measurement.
{"formula": "Ba2NiWO6", "space_group": "Fm-3m", "property": "sound speeds, the Debye temperature, and rough estimates of the thermal conductivity", "method": {"name": "Christoffel's equation for sound, starting from the crystal as relaxed in revPBE", "program": "dft", "run_in": "revPBE", "by_quantity": ["Debye temperature, longitudinal speed of sound, transverse speed of sound: revPBE, from the elastic constants"], "in_general": "The elastic constants, from strained cells in the ground state's own method, give the speeds and the Debye temperature. Cahill's model gives the conductivity of a glass, and Slack's formula a rough one for the crystal, with no scattering calculated and the anharmonicity guessed from Poisson's ratio. In our test on 51 measured crystals, with r²SCAN's elastic constants, Slack's was typically off by a factor of 2.6, either way. The ground state's own program gives the stresses. Our own scripts fit the elastic constants to them, and apply the published formulas."}, "structure": {"cell": {"a": 8.195}, "sites": [["Ba", "8c", 0.25, 0.25, 0.25], ["Ni", "4a", 0, 0, 0], ["W", "4b", 0.5, 0.5, 0.5], ["O", "24e", 0.262, 0, 0]], "relaxed_in": "revPBE", "starting_structure": "a measured one from the Crystallography Open Database"}, "values": {"longitudinal_sound_speed_of_a_polycrystal_in_km/s": 5.13, "shear_sound_speed_of_a_polycrystal_in_km/s": 2.82, "Debye_mean_of_the_sound_speeds_in_km/s": 3.12, "highest_sound_speed_in_any_direction_in_km/s": 5.42, "lowest_sound_speed_in_any_direction_in_km/s": 2.32, "acoustic_impedance_of_a_polycrystal_in_MRayl": 37.9, "Debye_temperature_from_the_elastic_constants_in_K": 387, "least_lattice_thermal_conductivity_at_300_K_by_Cahill's_model_in_W/(m_K)": 0.93, "lattice_thermal_conductivity_at_300_K_by_Slack's_formula_in_W/(m_K)": 6.8}, "notes_on_the_results": {"notes": ["Sound, from the elastic constants by the DFT code's revPBE: in a polycrystal 5.13 km/s lengthwise and 2.82 in shear, from a bulk modulus of 116 GPa, a shear modulus of 58.7 GPa and a density of 7.40 g/cm³. Its acoustic impedance is 37.9 MRayl.", "The three waves' speeds in km/s are 4.78, 3.21 and 3.21 along a. Over all directions they range from 2.32 to 5.42.", "Debye temperature: 387 K, from a mean speed of 3.12 km/s, which is over the single crystal's directions and weights the slowest waves most.", "Cahill's model gives 0.93 W/(m K) at 300 K for the conductivity that its lattice would have as a glass, which is roughly the least that it could have.", "Slack's formula gives 6.8 W/(m K) at 300 K, for 10 atoms in the primitive cell and a Grüneisen parameter of 1.68, which is only guessed from Poisson's ratio, 0.28. No scattering of phonons was calculated."]}, "run_times": {"this_calculation": ["revPBE relaxation in a fixed cell for the elastic constants, 5 runs (20 atoms, 64 k-points, spin-polarised): from 7 s (3 steps) to 24 s (4 steps) on 16 vCPUs (AMD EPYC), summing to 74 s."]}}